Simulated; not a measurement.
{"formula": "BaAu2Al3", "space_group": "C2/m", "property": "electric field gradients and quadrupole couplings", "method": {"name": "r²SCAN", "program": "dft", "known_error": "These runs use's own PAW data, which differ from the ground state's."}, "notes": ["The gradients are for atoms at rest. Vzz is the tensor's principal value of largest size. A coupling is the size of eQVzz/h, for the isotope's tabulated quadrupole moment Q (Stone, IAEA, INDC(NDS)-0833, 2021). A site's number counts its element's sites in the structure's order.", "Spin–orbit coupling is left out, which can move the gradients at and beside Au. In our tests it moved some heavy elements' by next to nothing, and Bi's in Bi₂Se₃ by over half."], "caution": "Some of these results are doubtful; see the notes after them.", "values": {"sites": {"Ba1": {"Vzz_1e21_V_per_m2": -10.0, "asymmetry": 0.28, "isotope": "137Ba", "quadrupole_coupling_size_MHz": 57.1, "highest_NQR_line_MHz": 28.9}, "Ba2": {"Vzz_1e21_V_per_m2": 5.33, "asymmetry": 0.41, "isotope": "137Ba", "quadrupole_coupling_size_MHz": 30.4, "highest_NQR_line_MHz": 15.6}, "Au1": {"Vzz_1e21_V_per_m2": 19.0, "asymmetry": 0.4, "Vzz_axis": "at 70° to its shortest bond (to Al)", "isotope": "197Au", "quadrupole_coupling_size_MHz": 252, "highest_NQR_line_MHz": 129}, "Au2": {"Vzz_1e21_V_per_m2": -4.66, "asymmetry": 0.3, "Vzz_axis": "along b", "isotope": "197Au", "quadrupole_coupling_size_MHz": 61.7, "highest_NQR_line_MHz": 31.3}, "Au3": {"Vzz_1e21_V_per_m2": -11.4, "asymmetry": 0.49, "Vzz_axis": "at 35° to its shortest bond (to Al)", "isotope": "197Au", "quadrupole_coupling_size_MHz": 150, "highest_NQR_line_MHz": 78.2}, "Al1": {"Vzz_1e21_V_per_m2": -0.8, "asymmetry": 0.72, "isotope": "27Al", "quadrupole_coupling_size_MHz": 2.84, "highest_NQR_line_MHz": 0.786}, "Al2": {"Vzz_1e21_V_per_m2": 2.48, "asymmetry": 0.17, "isotope": "27Al", "quadrupole_coupling_size_MHz": 8.79, "highest_NQR_line_MHz": 2.62}, "Al3": {"Vzz_1e21_V_per_m2": -1.07, "asymmetry": 0.11, "isotope": "27Al", "quadrupole_coupling_size_MHz": 3.79, "highest_NQR_line_MHz": 1.13}, "Al4": {"Vzz_1e21_V_per_m2": 2.88, "asymmetry": 0.4, "isotope": "27Al", "quadrupole_coupling_size_MHz": 10.2, "highest_NQR_line_MHz": 2.97}, "Al5": {"Vzz_1e21_V_per_m2": -1.34, "asymmetry": 0.42, "isotope": "27Al", "quadrupole_coupling_size_MHz": 4.75, "highest_NQR_line_MHz": 1.38}}}, "structure": {"cell": {"a": 17.876, "b": 4.289, "c": 10.769, "beta": 101.79}, "sites": [["Ba", "2a", 0, 0, 0], ["Ba", "4i", 0.1448, 0, 0.7145], ["Au", "4i", 0.2035, 0, 0.1413], ["Au", "4i", 0.3507, 0, 0.5378], ["Au", "4i", 0.5019, 0, 0.2497], ["Al", "2d", 0, 0.5, 0.5], ["Al", "4i", 0.0554, 0, 0.3758], ["Al", "4i", 0.2168, 0, 0.3953], ["Al", "4i", 0.3054, 0, 0.0017], ["Al", "4i", 0.3596, 0, 0.7835]], "relaxed_in": "r²SCAN", "starting_structure": "a calculated one from the Alexandria database"}, "ground_state": {"method": "r²SCAN", "program": "dft", "energy_above_hull_meV_per_atom": 43, "magnetic_order": "none"}, "notes_on_the_results": {"notes": ["At Au2, a coarser mesh of k-points changes the gradient by 6%.", "By Löwdin's projections in the DFT code, Au1's d orbitals hold 9.56 electrons, and dxy + dx²−y² − (dxz + dyz)/2 − dz² is −0.08, with z along the axis of Vzz; Au2's d orbitals hold 9.54 electrons, and dxy + dx²−y² − (dxz + dyz)/2 − dz² is +0.02, with z along the axis of Vzz; Au3's d orbitals hold 9.60 electrons, and dxy + dx²−y² − (dxz + dyz)/2 − dz² is +0.02, with z along the axis of Vzz. These counts move charge from anions to cations, so they compare only between sites with like neighbours, and to about 0.03 electron. A positive imbalance makes Vzz more positive, but uneven p orbitals, which aren't counted, often outweigh it.", "The gradient at Au1, Au2 and Au3 is less sure than the known error says. Those of linear gold(I) were 11 to 38% too small, and those of square-planar gold(III) up to 1.9 mm/s off, most of all where the measured one is near zero.", "At Ba1, Ba2, Al1, Al2, Al3, Al4 and Al5, a coarser mesh of k-points may change the gradient by up to a quarter, or by 0.04 × 10²¹ V/m² where it is small."]}, "run_times": {"this_property": ["r²SCAN single point with electric field gradients (18 atoms, 480 k-points): 48 s on 16 vCPUs (Intel Xeon).", "r²SCAN single point with electric field gradients on a coarser k-mesh as a check (18 atoms, 240 k-points): 95 s on 4 vCPUs (Intel Xeon).", "r²SCAN single point (18 atoms, 240 k-points): 20 s on 16 vCPUs (AMD EPYC).", "Together these used 24 vCPU-minutes."]}}